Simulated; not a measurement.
{"formula": "CrNi6Ag", "space_group": "P4/mmm", "property": "relaxed structure and formation energy", "method": {"name": "r²SCAN", "program": "dft", "known_error": "On magnetic metals in our tests, it missed measured formation enthalpies by 0.08 eV per atom and volumes by 2% on average. Its competing phases and elements may have used any of our builds. Put on one zero, their energies agreed within 0.13 meV per atom in nine of ten, but about one magnetic run in fifty ended in another state."}, "notes": ["A learned potential took the relaxation's first steps, and DFT finished it. No distortion of lower symmetry was looked for, except any that an order of spins or orbitals brings, so the crystal may be unstable against one.", "The hull is built from a list of measured and predicted phases of these elements, in the same method. Most of those were relaxed by a learned potential and then loosely by DFT, which in a few left the potential's cell as it was.", "In our tests the cohesive energies of 22 transition metals missed by 0.4 eV per atom on average, and a compound carries its elements' errors in proportion.", "The states at the Fermi level are averaged over about 0.1 eV.", "A label such as Ni1 counts that element's sites, in the structure's order.", "The formation energy is relative to antiferromagnetic bcc Cr, ferromagnetic fcc Ni and fcc Ag.", "Our list of phases has no other structure of this formula, so none was compared.", "r²SCAN puts the magnetic metals Cr, Fe and Co too low in energy beside many of their compounds, so one that has been made can seem unstable, most of all where that element is among its competing phases. In our tests, the formation energies of CoSb, Co₂P, Zr₂Co, HfCo₂, FeGe, FeSi and Cr₃Si lay about 0.1 to 0.2 eV per atom above measured ones, but those of Pt's alloys with Cr or Fe (CrPt₃, FePt, FePt₃ and Fe₃Pt) lay about as far below.", "r²SCAN can give a metal moments that are too large, or that the real one lacks, and can choose the wrong order."], "caution": "Some of these results are doubtful; see the notes after them.", "values": {"formation_energy_eV_per_atom": 0.146, "energy_above_hull_meV_per_atom": 146, "cohesive_energy_eV_per_atom": 4.14, "band_gap_eV": 0.0, "states_at_fermi_level_per_eV_per_atom": 1.05, "unenhanced_sommerfeld_coefficient_mJ_per_K2_per_mol_of_atoms": 2.47, "density_g_per_cm3": 9.21, "volume_Å3_per_atom": 11.54, "magnetic_order": "ferrimagnetic", "kind_of_order_is_decided_in_this_method": true, "net_moment_μB_per_formula_unit": 2.3, "dimensions_of_bonding": 3, "is_polar": false, "nearest_neighbours_Å": {"Cr–Ni": 2.48, "Ni–Ni": 2.48, "Ni–Ag": 2.54}, "neighbours": {"Cr": "12 Ni (8 at 2.48 and 4 at 2.54 Å) [cuboctahedron]", "Ni1": "8 Ni at 2.48 Å and 4 Cr at 2.54 Å [cuboctahedron]", "Ni2": "4 Ag at 2.54 Å and 8 Ni at 2.60 Å [cuboctahedron]", "Ni3": "2 Cr at 2.48 Å, 8 Ni (2 at 2.48, 4 at 2.54 and 2 at 2.60 Å) and 2 Ag at 2.60 Å [cuboctahedron]", "Ag": "12 Ni (4 at 2.54 and 8 at 2.60 Å) [cuboctahedron]"}, "shortest_distances_of_other_pairs_Å": {"Cr–Cr": 3.59, "Ag–Ag": 3.59, "Cr–Ag": 3.59}, "lowest_mixture_of_other_formulas": [{"formula": "Ni", "share_of_atoms": 0.75}, {"formula": "Ag", "share_of_atoms": 0.125}, {"formula": "Cr", "share_of_atoms": 0.125}], "energy_above_that_mixture_meV_per_atom": 146}, "structure": {"cell": {"a": 3.587, "c": 7.176}, "sites": [["Cr", "1a", 0, 0, 0], ["Ni", "1c", 0.5, 0.5, 0], ["Ni", "1d", 0.5, 0.5, 0.5], ["Ni", "4i", 0, 0.5, 0.2379], ["Ag", "1b", 0, 0, 0.5]], "relaxed_in": "r²SCAN", "before_relaxation": {"source": "a guess, made by putting other elements into a known structure and scaling its cell", "space_group": "P4/mmm", "cell": {"a": 3.609, "c": 7.171}, "sites": [["Cr", "1a", 0, 0, 0], ["Ni", "1c", 0.5, 0.5, 0], ["Ni", "1d", 0.5, 0.5, 0.5], ["Ni", "4i", 0, 0.5, 0.2456], ["Ag", "1b", 0, 0, 0.5]]}}, "notes_on_the_results": {"notes": ["In its magnetic order, a distortion shifts atoms by up to 0.01 Å, which is averaged out in the structure that is given."]}, "run_times": {"relaxation_and_ground_state": ["The learned potential PET-OMat, first guess at the structure, which DFT may not use (8 atoms): 12 s on 4 vCPUs (AMD EPYC).", "r²SCAN single point, 11 runs: from 10 s (8 atoms, 486 k-points, light settings) to 49 s (16 atoms, 256 k-points, spin-polarised, light settings) on 4 vCPUs (AMD EPYC), summing to 5.1 min.", "r²SCAN single point, 3 runs (16 atoms, spin-polarised): from 19 s (256 k-points, light settings) to 29 s (512 k-points) on 16 vCPUs (AMD EPYC), summing to 69 s.", "r²SCAN relaxation, 3 runs (spin-polarised): from 15 s (8 atoms, 432 k-points, 5 steps) to 20 s (16 atoms, 243 k-points, 5 steps) on 16 vCPUs (AMD EPYC), summing to 52 s.", "r²SCAN single point with band energies (16 atoms, 512 k-points, bands at 128 k-points, spin-polarised): 44 s on 16 vCPUs (AMD EPYC).", "Together these used 65 vCPU-minutes."]}}